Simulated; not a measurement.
{"material": "amorphous SiO₂/largely crystalline HfO₂ with an oxide layer of 50% Pr and 50% Ti, at 3.6×10¹⁴ cations/cm²", "family": "thinner and thicker dipole layers between amorphous silica and largely crystalline hafnia", "design": {"dopant": "Pr", "codopant": "Ti", "share": 50, "cations": 4}, "added_cations_1e14_per_cm2": {"Pr": 1.81, "Ti": 1.81}, "method": "Learned potentials made this structure. NEP89 quenched the two films, and PET-MAD relaxed them, and then, with every mass set to 25 u, melted the middle of the stack at 5000 K, held it at 3200 K for 4.5 ps, cooled it to 1400 K in 9 ps and then to 100 K, and relaxed it. r²SCAN in our DFT code at 500 eV (PAW, Γ point, dipole correction) then relaxed it for up to 12 steps, towards 0.12 eV/Å. Atoms tagged 0 stayed where the potentials put them, and those tagged 2 moved as one body. The undoped stacks' and crystalline oxides' values were calculated beforehand in our DFT code, with the same PAW files. A threshold shift is the vacuum step of a blank, which is the same stack with a layer of HfO₂, less this stack's. The learned potential is poor for open 4f shells, so it melted La in place of Pr, and only the DFT relaxation tells the two apart. There Pr is trivalent, with its 4f electrons held in the core, so their levels are left out of the gap. The blank's layer has as many cations as this one. What HSE06 adds to the blank is taken from a blank with eight. No cell was tested for whether bonds still join the silica to the hafnia.", "check_against_measurements": "At this dose the method failed its check. With La, Al and Y, mean shifts from the blank were 0.165 V off, where predicting no shift gives 0.166, though the three came out in the measured order. From the stack with no layer, which wasn't the check's zero, they were 0.05 V off. The measured values were interpolated or scaled from other doses, and the other elements and quantities are unchecked at this one. No measured shift was compared for Pr. Measured with Ti alone, in other stacks: about +0.25 V for 1 nm of its oxide (Maeng et al., Applied Physics Letters 96, 082905, 2010).", "limits": "There is no silicon channel, gate metal or fixed charge, and the layer was put at the interface by hand. The potentials have no explicit long-range electrostatics. PET-MAD's energies favour large dipoles more than r²SCAN's do, so it probably exaggerates differences between layers. The slab's free faces can set its gap. The melt's height is fixed by an assumed volume for each oxide, which the added thickness mostly repeats.", "note": "This is one small glass. Its step scatters from glass to glass by 0.6 to 1.2 V, depending on the layer, so only the mean of many is a prediction. A state's shares are as our DFT code divides it among the atoms, and another division would give other shares.", "caution": "Some of these results are doubtful; see the notes after them.", "zero_of_the_shifts": "The blank only adds HfO₂ to HfO₂, which should shift nothing, yet its vacuum step lies 0.21 ± 0.05 V from that of the stack with no layer, for an unknown cause. So the zero of these shifts is unsure by about that much, and those from the blank were mostly more negative than the measured ones.", "threshold_shift_of_all_cells_V": {"mean": -0.266, "standard_error": 0.067, "cells": 128, "mean_from_the_stack_with_no_layer": -0.053}, "r2SCAN": {"vacuum_step_hafnia_less_silica_eV": -1.526, "slab_gap_eV": 3.623, "highest_filled_state_shares": {"O": 0.95, "Si": 0.0, "Hf": 0.05, "Pr": 0.0, "Ti": 0.0}, "lowest_empty_state_shares": {"O": 0.2, "Si": 0.01, "Hf": 0.03, "Pr": 0.0, "Ti": 0.76}, "threshold_shift_V": -0.43, "largest_force_left_eV_per_angstrom": 0.08, "dopants": {"Pr": {"effective_coordination_number": 5.12, "oxygen_bond_angstrom": 2.411, "share_of_its_oxygens_on_Si": 0.64, "share_of_its_oxygens_on_Hf": 0.55}, "Ti": {"effective_coordination_number": 4.55, "oxygen_bond_angstrom": 1.884, "share_of_its_oxygens_on_Si": 0.4, "share_of_its_oxygens_on_Hf": 0.6}}, "Si_O_Si_bridges": 43, "oxygens_on_one_Si": 10, "O_O_bonds": 0}, "structure_from_the_learned_potentials": {"cell_angstrom": [10.5, 10.5, 28.0], "elements": "O O O O O Si O Si O O O O Si O Si O Si O Si O O O O Si O Si Si Si O Si O O O Si O Si Si O Si Si O O Si O O Si O Si O O O O O O O Si Si O O O O Si O O O O O O Si O O Si O O O O Hf O Hf Hf Hf Hf O O O O O O O Hf O O O O O O Hf O Hf Hf O O O O O O Hf O O O O Hf O Hf O O O Hf O Hf O O O O Hf O O O O O Hf Hf Hf O O Hf Hf O O Hf O Hf Hf Hf Pr O O Ti O Pr O O O O Ti", "tags": "11101000101010011001111111101001000111111101001000110011101000000100001011211122222121222121112122121111212211212121222222112212221211111211211211111111111", "positions_angstrom": [[4.888, 0.495, 11.174], [2.394, 7.725, 10.126], [6.532, 4.023, 11.15], [7.817, 4.798, 8.238], [9.102, 1.808, 14.852], [1.522, 1.25, 6.487], [5.402, 3.393, 7.981], [4.64, 0.647, 6.618], [7.098, 8.318, 12.019], [2.52, 8.545, 5.667], [4.154, 4.509, 10.06], [1.077, 5.396, 6.968], [4.879, 10.401, 9.631], [9.558, 6.74, 8.199], [8.636, 4.002, 7.082], [9.212, 1.212, 9.487], [2.243, 7.971, 11.735], [3.071, 0.876, 6.373], [10.462, 2.067, 8.841], [2.756, 9.454, 12.054], [10.238, 4.157, 14.429], [9.041, 4.971, 10.514], [3.977, 0.307, 13.749], [9.656, 2.82, 13.707], [0.346, 0.222, 11.165], [7.328, 8.472, 10.356], [3.582, 0.319, 12.185], [1.106, 8.886, 6.384], [8.537, 3.352, 12.649], [4.436, 5.568, 5.986], [0.708, 10.421, 5.924], [0.732, 2.636, 10.188], [4.964, 9.688, 5.985], [10.241, 6.297, 6.78], [1.336, 2.779, 5.882], [6.517, 6.897, 12.582], [5.091, 4.797, 11.349], [8.427, 0.46, 12.168], [4.763, 0.098, 15.145], [9.236, 0.197, 10.801], [3.288, 7.005, 12.525], [0.386, 2.246, 12.843], [2.011, 4.146, 6.514], [8.696, 9.295, 10.169], [1.316, 8.785, 8.011], [4.153, 4.334, 8.466], [2.605, 1.548, 11.799], [5.995, 3.208, 6.457], [0.04, 7.7, 6.002], [4.352, 5.691, 7.607], [7.599, 6.994, 9.741], [5.77, 6.924, 13.988], [7.597, 3.036, 6.351], [9.241, 5.176, 6.112], [3.261, 10.111, 9.554], [1.037, 1.672, 11.481], [7.978, 4.495, 11.687], [9.753, 3.099, 7.823], [7.836, 5.856, 12.651], [5.626, 4.54, 5.592], [3.855, 8.33, 7.906], [4.02, 8.399, 6.276], [4.667, 7.1, 5.54], [5.421, 1.825, 5.853], [1.115, 1.322, 8.032], [6.037, 9.235, 9.701], [2.792, 3.655, 7.867], [5.012, 0.698, 8.203], [2.661, 8.774, 8.928], [3.067, 4.83, 5.472], [4.42, 4.523, 12.786], [8.626, 5.834, 9.168], [2.492, 8.546, 18.336], [2.599, 2.614, 15.286], [2.246, 2.174, 22.527], [3.493, 7.284, 15.384], [4.152, 9.73, 18.386], [5.767, 5.074, 18.899], [7.496, 8.572, 22.1], [2.244, 5.986, 21.004], [0.496, 8.573, 22.102], [0.496, 3.322, 22.102], [7.496, 7.099, 20.712], [9.209, 0.623, 18.852], [0.495, 9.824, 20.517], [0.56, 0.624, 16.994], [0.496, 1.851, 20.712], [5.747, 7.427, 22.526], [0.496, 4.574, 20.519], [5.498, 7.127, 16.156], [9.244, 9.866, 22.473], [0.616, 8.272, 16.795], [4.21, 6.569, 17.636], [0.248, 5.799, 16.625], [9.245, 2.174, 22.526], [8.899, 7.902, 15.073], [3.996, 8.572, 22.103], [7.495, 1.849, 20.712], [5.563, 3.167, 15.955], [5.745, 5.986, 21.004], [5.109, 5.038, 15.532], [2.064, 5.865, 18.898], [4.338, 2.867, 17.445], [5.568, 6.361, 11.387], [2.245, 7.425, 22.528], [5.837, 8.646, 17.76], [5.745, 0.736, 21.001], [9.246, 7.425, 22.527], [5.752, 0.464, 18.909], [2.505, 4.846, 16.702], [3.994, 4.572, 20.521], [0.602, 9.629, 18.317], [7.495, 9.823, 20.516], [2.238, 6.957, 16.997], [3.994, 9.822, 20.519], [3.813, 0.198, 16.521], [2.243, 9.867, 22.476], [2.245, 0.737, 21.002], [0.496, 7.1, 20.713], [9.246, 0.737, 21.001], [5.745, 2.176, 22.527], [5.745, 4.618, 22.478], [7.958, 0.255, 16.653], [0.534, 3.058, 16.745], [7.495, 3.321, 22.102], [3.996, 1.85, 20.713], [9.293, 5.86, 18.808], [3.995, 7.098, 20.716], [7.493, 4.573, 20.519], [2.242, 4.617, 22.479], [7.627, 4.693, 18.33], [9.246, 5.986, 21.003], [7.452, 9.882, 18.366], [5.688, 9.264, 15.191], [5.813, 1.373, 15.062], [2.309, 1.874, 17.235], [3.817, 4.654, 18.396], [9.245, 4.615, 22.475], [2.39, 0.495, 18.822], [9.284, 1.801, 17.069], [5.746, 9.867, 22.475], [0.505, 4.462, 18.339], [9.279, 7.202, 16.942], [3.996, 3.321, 22.103], [7.842, 10.203, 14.272], [1.997, 5.416, 14.144], [9.11, 8.623, 18.337], [3.751, 5.967, 13.879], [7.292, 3.255, 16.88], [10.179, 6.478, 13.718], [2.146, 3.234, 18.726], [9.253, 3.331, 18.462], [0.759, 7.654, 12.25], [7.381, 6.28, 16.929], [1.533, 4.035, 15.326]]}, "structure_after_r2SCAN": {"cell_angstrom": [10.5, 10.5, 28.0], "elements": "O O O O O Si O Si O O O O Si O Si O Si O Si O O O O Si O Si Si Si O Si O O O Si O Si Si O Si Si O O Si O O Si O Si O O O O O O O Si Si O O O O Si O O O O O O Si O O Si O O O O Hf O Hf Hf Hf Hf O O O O O O O Hf O O O O O O Hf O Hf Hf O O O O O O Hf O O O O Hf O Hf O O O Hf O Hf O O O O Hf O O O O O Hf Hf Hf O O Hf Hf O O Hf O Hf Hf Hf Pr O O Ti O Pr O O O O Ti", "tags": "11101000101010011001111111101001000111111101001000110011101000000100001011211122222121222121112122121111212211212121222222112212221211111211211211111111111", "positions_angstrom": [[4.956, 0.511, 11.122], [2.37, 7.745, 10.12], [6.55, 4.045, 11.113], [7.817, 4.798, 8.238], [9.174, 1.939, 14.719], [1.522, 1.25, 6.487], [5.402, 3.393, 7.981], [4.64, 0.647, 6.618], [7.176, 8.356, 11.935], [2.52, 8.545, 5.667], [4.158, 4.521, 10.062], [1.077, 5.396, 6.968], [4.913, 10.387, 9.603], [9.558, 6.74, 8.199], [8.636, 4.002, 7.082], [9.209, 1.206, 9.432], [2.274, 8.053, 11.715], [3.071, 0.876, 6.373], [10.462, 2.067, 8.841], [2.795, 9.53, 12.046], [10.333, 4.263, 14.161], [9.08, 4.998, 10.496], [3.968, 0.516, 13.645], [9.746, 2.881, 13.546], [0.425, 0.23, 11.022], [7.384, 8.493, 10.277], [3.619, 0.4, 12.084], [1.106, 8.886, 6.384], [8.584, 3.331, 12.515], [4.436, 5.568, 5.986], [0.708, 10.421, 5.924], [0.701, 2.698, 10.159], [4.964, 9.688, 5.985], [10.241, 6.297, 6.78], [1.336, 2.779, 5.882], [6.574, 6.953, 12.497], [5.119, 4.832, 11.328], [8.517, 0.473, 12.067], [4.821, 0.326, 14.985], [9.301, 0.176, 10.713], [3.398, 7.101, 12.396], [0.475, 2.2, 12.777], [2.011, 4.146, 6.514], [8.773, 9.272, 10.076], [1.316, 8.785, 8.011], [4.153, 4.334, 8.466], [2.668, 1.611, 11.603], [5.995, 3.208, 6.457], [0.04, 7.7, 6.002], [4.352, 5.691, 7.607], [7.6, 6.994, 9.708], [5.835, 7.074, 13.892], [7.597, 3.036, 6.351], [9.241, 5.176, 6.112], [3.294, 10.097, 9.554], [1.086, 1.683, 11.38], [7.998, 4.512, 11.634], [9.753, 3.099, 7.823], [7.863, 5.868, 12.617], [5.626, 4.54, 5.592], [3.855, 8.33, 7.906], [4.02, 8.399, 6.276], [4.667, 7.1, 5.54], [5.421, 1.825, 5.853], [1.115, 1.322, 8.032], [6.085, 9.24, 9.636], [2.792, 3.655, 7.867], [5.012, 0.698, 8.203], [2.661, 8.774, 8.928], [3.067, 4.83, 5.472], [4.493, 4.598, 12.796], [8.626, 5.834, 9.168], [2.517, 8.852, 18.095], [2.749, 2.888, 15.096], [2.296, 2.504, 22.282], [3.535, 7.524, 15.181], [4.204, 9.991, 18.182], [5.816, 5.355, 18.638], [7.546, 8.901, 21.855], [2.294, 6.315, 20.76], [0.546, 8.902, 21.858], [0.546, 3.651, 21.857], [7.546, 7.428, 20.467], [9.26, 0.928, 18.628], [0.545, 10.153, 20.273], [0.623, 0.897, 16.782], [0.546, 2.18, 20.467], [5.797, 7.756, 22.281], [0.546, 4.903, 20.274], [5.558, 7.395, 16.008], [9.294, 10.195, 22.228], [0.629, 8.547, 16.595], [4.226, 6.896, 17.456], [0.226, 6.078, 16.308], [9.295, 2.504, 22.281], [8.882, 8.17, 14.896], [4.046, 8.901, 21.858], [7.545, 2.178, 20.467], [5.576, 3.396, 15.729], [5.795, 6.315, 20.759], [5.086, 5.284, 15.454], [2.084, 6.18, 18.647], [4.389, 3.132, 17.253], [5.62, 6.387, 11.324], [2.295, 7.754, 22.283], [5.898, 8.911, 17.59], [5.795, 1.066, 20.756], [9.296, 7.754, 22.282], [5.79, 0.762, 18.669], [2.506, 5.134, 16.49], [4.044, 4.901, 20.276], [0.643, 9.918, 18.1], [7.545, 10.152, 20.271], [2.264, 7.254, 16.764], [4.044, 10.151, 20.274], [3.868, 0.454, 16.342], [2.293, 10.196, 22.231], [2.295, 1.066, 20.758], [0.546, 7.429, 20.468], [9.296, 1.066, 20.756], [5.795, 2.505, 22.282], [5.795, 4.947, 22.233], [7.99, 0.524, 16.469], [0.615, 3.315, 16.521], [7.545, 3.65, 21.858], [4.046, 2.179, 20.468], [9.347, 6.156, 18.557], [4.045, 7.428, 20.471], [7.543, 4.902, 20.274], [2.292, 4.946, 22.234], [7.667, 4.967, 18.079], [9.296, 6.315, 20.758], [7.481, 10.169, 18.161], [5.723, 9.473, 15.024], [5.87, 1.583, 14.884], [2.38, 2.145, 17.046], [3.873, 4.948, 18.142], [9.295, 4.944, 22.23], [2.447, 0.791, 18.608], [9.34, 2.062, 16.864], [5.796, 10.196, 22.23], [0.564, 4.755, 18.085], [9.31, 7.493, 16.773], [4.046, 3.65, 21.858], [7.906, 10.31, 14.173], [2.006, 5.65, 13.96], [9.148, 8.92, 18.151], [3.795, 6.123, 13.807], [7.308, 3.533, 16.636], [10.15, 6.594, 13.658], [2.196, 3.533, 18.507], [9.309, 3.632, 18.205], [0.802, 7.776, 12.252], [7.419, 6.559, 16.716], [1.603, 4.237, 15.102]]}, "notes_on_the_results": {"known_limit": "Where our DFT code holds a lanthanide's 4f shell in the core, it uses pslibrary's PAW files with an added f projector. That projector was set by agreement with VASP, so a repeat in VASP isn't wholly independent. "}, "run_times": ["melt and quench of 2 cells with the learned potential PET-MAD, 64 runs (155 atoms): 2,982 to 7,378 s each on 4 vCPUs (AMD EPYC, Intel Xeon).", "r²SCAN relaxation in our DFT code, 128 runs (155 atoms): 131 to 1,157 s each on 16 vCPUs (AMD EPYC, Intel Xeon).", "HSE06 single point in our DFT code, 4 runs (155 atoms): 582 to 663 s each on 16 vCPUs (AMD EPYC)."]}